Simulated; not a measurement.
{"formula": "SrCaCu(PO4)2", "space_group": "P-1", "property": "magnetic ground state among collinear orders", "method": {"name": "r²SCAN", "program": "dft", "known_error": "On insulators without a U in our tests, it told rightly whether a magnet has a net moment or is an antiferromagnet in 124 of 135, missed measured ordered moments by 0.4 μB on average, and gave an order to 9 of 22 that really have none. Its competing phases and elements may have used one too. Put on one zero, their energies agreed within 0.13 meV per atom in nine of ten, but about one magnetic run in fifty ended in another state."}, "notes": ["The moments are spins alone, and a site's is that within a sphere whose radius is about 0.4 of its atom's shortest bond.", "A label such as O1 counts that element's sites, in the structure's order."], "caution": "Some of these results are doubtful; see the notes after them.", "structure": {"cell": {"a": 5.838, "b": 6.773, "c": 9.135, "alpha": 108.15, "beta": 103.42, "gamma": 98.05}, "sites": [["Sr", "2i", 0.2081, 0.193, 0.4263], ["Ca", "2i", 0.5209, 0.4195, 0.1681], ["Cu", "2i", 0.1482, 0.8427, 0.0405], ["P", "2i", 0.121, 0.585, 0.27], ["P", "2i", 0.3497, 0.0314, 0.7932], ["O", "2i", 0.0988, 0.4023, 0.1089], ["O", "2i", 0.0906, 0.4563, 0.6632], ["O", "2i", 0.1554, 0.9272, 0.8547], ["O", "2i", 0.1332, 0.7964, 0.2387], ["O", "2i", 0.2367, 0.9954, 0.6175], ["O", "2i", 0.3632, 0.5816, 0.3819], ["O", "2i", 0.4328, 0.082, 0.1865], ["O", "2i", 0.4538, 0.2689, 0.8979]], "relaxed_in": "r²SCAN", "starting_structure": "a calculated one from the Materials Project"}, "values": {"magnetic_order": "antiferromagnetic", "kind_of_order_is_decided_in_this_method": true, "net_moment_μB_per_formula_unit": 0.0, "site_moments_μB": {"Cu": [0.7, -0.7], "O1": [0.05, -0.05], "O3": [0.05, -0.05], "O4": [0.06, -0.06], "O7": [0.06, -0.06]}, "list_of_orders": [{"order": "the ground state's order (spins opposed in none of the Cu–Cu pairs at 3.08 Å, all at 4.48 Å, none at 4.68 Å and all at 7.89 Å)", "energy_meV_per_magnetic_atom": -1.1}, {"order": "spins opposed in none of the Cu–Cu pairs at 3.08 Å, all at 4.48 Å, none at 4.68 Å and none at 7.89 Å", "energy_meV_per_magnetic_atom": -1.1}, {"order": "spins opposed in all of the Cu–Cu pairs at 3.08 Å, all at 4.48 Å, none at 4.68 Å and all at 7.89 Å", "energy_meV_per_magnetic_atom": -1.0}, {"order": "spins opposed in all of the Cu–Cu pairs at 3.08 Å, all at 4.48 Å, none at 4.68 Å and none at 7.89 Å", "energy_meV_per_magnetic_atom": -1.0}, {"order": "parallel spins", "energy_meV_per_magnetic_atom": 0}]}, "ground_state": {"method": "r²SCAN", "program": "dft", "energy_above_hull_meV_per_atom": 23}, "notes_on_the_results": {"notes": ["By their coarse meshes of k-points, the list's energies can be several meV off.", "Spins are parallel out to 3.08 Å, and opposed in all of the Cu–Cu pairs at 4.48 Å and in none at 4.68 Å. The spins form (0 1 −1) layers 2.4 to 3.7 Å apart, two up and two down.", "This is the lowest state found from 17 collinear starts. The list's distances and energies, per Cu, are from rougher runs with fewer k-points, on the structure relaxed from parallel spins. With the full k-points, and relaxed only where that promised a gain, this state lies 1.1 meV per Cu below parallel spins. Relaxing this order promised next to no gain, so its structure is the one to which the parallel start relaxed. The list leaves out further states, from −0.9 up.", "Without a U, the gap in r²SCAN of a compound with moments on an open d shell can be several times too narrow."]}}